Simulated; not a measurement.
{"material": "amorphous Si₇₈B₂₂ oxide", "nominal_atomic_percent": {"B": 7.61, "O": 65.4, "Si": 26.99}, "how_its_cells_were_made": "The learned potential PET-MAD-S 1.6 cooled 6 melts of about 103 atoms (starting temperature 4300 to 4500 K) at 120 K/ps, with its pressure corrected to DFT's, to 45% of their starting temperature, and then to 300 K in a few ps. VASP, in r²SCAN+rVV10 without spin, then relaxed each glass's atoms and volume at 0 K. Springs kept the hot anions from pairing. So fast a quench leaves more disorder than a real glass has, and the composition may really crystallise or unmix.", "caution": "Some of these results are doubtful; see the notes after them.", "cell": "Number 1 of 6. One cell's values scatter about the glass's.", "atoms_in_the_cell": {"B": 8, "O": 66, "Si": 27}, "structure": {"method": "A learned potential's quench, last relaxed in r²SCAN+rVV10 by our DFT code.", "cubic_cell_side_angstrom": 11.548, "positions_angstrom": {"B": [[0.43, 0.23, 0.54], [11.0, 9.73, 4.84], [1.91, 9.72, 4.71], [4.16, 3.05, 0.28], [2.34, 3.71, 1.75], [10.81, 5.88, 11.25], [10.03, 2.95, 4.43], [0.39, 8.17, 8.01]], "O": [[9.7, 0.51, 7.26], [6.07, 5.03, 10.58], [0.72, 6.06, 2.99], [5.1, 5.2, 8.17], [0.4, 5.72, 6.38], [7.77, 5.17, 8.65], [2.71, 5.6, 9.49], [4.88, 0.67, 8.94], [6.24, 2.98, 8.86], [9.77, 6.76, 3.33], [4.21, 7.58, 8.84], [5.12, 8.16, 5.03], [11.45, 8.17, 1.77], [2.0, 10.45, 5.85], [10.33, 5.98, 0.98], [0.0, 8.95, 7.15], [4.17, 9.88, 10.07], [1.82, 3.62, 7.14], [4.04, 10.36, 7.43], [3.04, 9.42, 3.97], [1.05, 0.62, 10.93], [8.38, 0.3, 9.5], [4.24, 2.65, 10.53], [0.07, 1.1, 1.53], [7.65, 7.7, 4.53], [9.95, 8.88, 4.91], [6.34, 10.01, 8.67], [10.31, 2.84, 3.1], [6.19, 5.97, 1.45], [7.85, 3.96, 0.69], [2.93, 2.91, 0.85], [2.96, 6.02, 6.94], [10.27, 4.12, 5.09], [4.87, 8.15, 2.41], [0.17, 10.46, 0.7], [0.26, 1.71, 6.09], [9.99, 5.72, 10.17], [0.78, 7.36, 8.93], [8.8, 1.47, 0.28], [3.12, 6.86, 3.87], [0.67, 9.3, 4.32], [6.41, 1.31, 10.92], [7.53, 10.68, 0.21], [5.12, 7.78, 11.38], [9.5, 6.46, 5.95], [0.72, 1.71, 8.64], [2.54, 7.86, 10.83], [9.09, 3.33, 9.96], [7.0, 9.93, 6.0], [8.82, 9.71, 8.07], [5.22, 3.56, 0.99], [10.52, 3.33, 0.59], [9.36, 9.9, 2.07], [2.15, 4.67, 4.76], [0.63, 5.97, 11.11], [1.77, 10.88, 8.56], [7.24, 8.34, 1.3], [2.68, 1.15, 6.95], [10.85, 11.03, 9.36], [9.58, 8.92, 11.49], [1.08, 3.43, 2.2], [10.09, 4.55, 7.75], [6.93, 7.86, 7.13], [10.8, 11.06, 5.06], [9.49, 1.86, 5.05], [2.94, 4.83, 2.24]], "Si": [[9.25, 7.46, 4.69], [6.32, 4.6, 9.05], [5.45, 1.91, 9.77], [2.62, 11.08, 7.17], [7.33, 9.41, 7.54], [8.31, 9.45, 0.87], [9.26, 4.71, 9.12], [4.03, 8.29, 10.31], [4.05, 8.17, 3.81], [10.43, 0.84, 5.87], [9.46, 11.13, 8.54], [1.85, 5.0, 6.31], [11.28, 2.64, 1.85], [10.98, 6.71, 2.28], [0.72, 0.27, 9.38], [10.42, 5.19, 6.29], [2.2, 5.63, 3.45], [1.67, 6.68, 10.13], [6.61, 8.37, 5.57], [9.03, 3.06, 0.01], [10.63, 9.38, 1.15], [5.83, 7.55, 1.26], [4.86, 10.61, 8.8], [7.8, 0.52, 10.99], [1.37, 2.08, 7.19], [3.78, 6.09, 8.33], [6.37, 4.63, 0.57]]}}, "density": {"method": "The volume that VASP's r²SCAN+rVV10 gave after the learned potential's quench.", "known_error": "It was 4% from the measured density (root mean square) in 45 oxide glasses and dense films.", "g_per_cm3": 2.05}, "thermal_conductivity": {"method": "Calculated by the harmonic theory of Allen and Feldman, in r²SCAN+rVV10 without spin, by our plane-wave PAW DFT code. That relaxed the cell's atoms again at its volume, to 0.003 eV/Å, and found its force constants by perturbation theory, at 500 eV and Γ. They were interpolated to 4×4×4 wavevectors, with the long-ranged forces of the Born charges. A mode's diffusivity sums its couplings to the others by the heat flux, and we gave that sum's delta function a Gaussian's standard deviation of 1.6 meV, which is four spacings of the lower half of the modes. The modes have Bose–Einstein statistics, and the structure is frozen at every temperature. Anharmonicity, the long free paths of sound waves, any electrons' heat and a film's interfaces are left out.", "known_error": "It usually reads low, and it failed its check on films. For about 55 bulk oxide glasses at room temperature, it gave a median 0.8 of the measured value, and 0.65 to 1.1 for eight in ten. About a quarter of those were measured as diffusivities, which we multiplied by our own heat capacities. For 19 oxide and nitride films the median was 0.8 too, but that range was 0.5 to 1.6, and it predicted the changes between one laboratory's films no better than assuming none. In–Zn and In–Ga–Zn oxides read 0.45 to 0.75, and no oxide of Hf or Zr could be checked. Other temperatures are nearly unchecked, and the cold values can be much lower still, as Si₃N₄'s was at 100 K.", "at_300_k_w_per_m_k": 0.831, "along_x_y_and_z_at_300_k_w_per_m_k": [0.863, 0.84, 0.788], "by_temperature_w_per_m_k": {"100 K": 0.429, "150 K": 0.584, "200 K": 0.692, "250 K": 0.771, "300 K": 0.831, "400 K": 0.914, "500 K": 0.968, "600 K": 1.0}}, "dielectric_response": {"method": "Perturbation theory in r²SCAN+rVV10 by our DFT code, on a shifted 2×2×2 mesh, with the ions' part from the harmonic modes at Γ. One soft mode can dominate that part in a cell.", "known_error": "These weren't themselves checked against measurements. In 356 oxide cells both constants were a median 2% above those of a method in VASP, whose static constant erred by about 25% against measured oxides. That one was 1.6 to 1.8 times too high for five of nine films with much La or Zr, and only 0.4 to 0.6 of the four highest measured constants, those of Nb₂O₅, SrTa₂O₆, LaLuO₃ and a bismuth borate.", "electronic_dielectric_constant": 2.08, "static_dielectric_constant": 3.52, "mean_born_charges_e": {"B": 2.21, "O": -1.56, "Si": 3.17}}, "notes_on_the_results": {"caution": ["In this cell, as last relaxed in r²SCAN+rVV10 by our DFT code, boron has only two neighbours within 2 Å at 1 of 8 sites. The learned potential's fast quench often leaves such atoms, which a real glass needn't have. In r²SCAN+rVV10, cells with them typically have a harmonic mode at 1,800 to 2,100 cm⁻¹, which cells without them lack."]}, "run_times": ["r²SCAN+rVV10 relaxation, perturbation theory with a field and Allen–Feldman sums in our DFT code (101 atoms): 668 s on 16 vCPUs (AMD EPYC)."]}